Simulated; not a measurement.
{"material": "VP on 3C-SiC(001)", "family": "contacts to silicon carbide", "design": {"semiconductor": "3C-SiC", "face": "(001)", "contact": "VP"}, "name": "VP on 3C-SiC(001)", "semiconductor": "3C-SiC", "semiconductor_face": "(001)", "contact": "VP", "contact_structure": "relaxed from COD 1539250", "contact_space_group": "P6_3/mmc", "spin": "none, so any magnetic order is left out", "terminating_element": null, "segregated_element": null, "method": "Periodic cells of alternating semiconductor and contact, each with two interfaces and its own orientation of the contact, which takes the strain. The learned potential PET-MAD chose each cell's endings and arrangement. Our DFT code then relaxed all but the semiconductor's middle in r²SCAN (PAW, 480 eV). A barrier joins r²SCAN's Fermi level to the bulk's HSE06 band edges through the electrostatic potential in that middle, with spin–orbit coupling in the valence edge. It and the interface energy are means of the cell's two interfaces. The interface energy is against the bulk semiconductor and the strained contact, whose strain energy is the learned potential's, at the chemical potentials given, which are in the middle of any range that is left free, and against the pure element for any added atoms. That with no reservoir has each cell at the potentials that favour it least, of those that the two crystals allow. A relaxation has settled once its forces are under 0.12 eV/Å and the next step promises under 0.03 eV, or once they are under 0.35 eV/Å and two steps have gained under 0.03 eV.", "check_against_measurements": {"summary": "This method failed its comparison with measurements on such contacts. Against 8 published barriers of cleanly laid or reacted contacts on bare 6H-SiC, it was 0.39 eV off (root mean square), and 0.18 eV too high on average. Seven more, on oxygen-covered 3C-SiC, were 0.71 eV too low. Over all 15, the difference between two contacts was 0.51 eV off, which is worse than the 0.41 eV of predicting none, and had the right sign in only 12 of 23 pairs that differ by 0.2 eV or more. Most compounds, and interface energies, are unchecked. The calculated gaps are 0.11 to 0.14 eV under the measured ones in Hara's thesis (Kyoto University). So these values are this method's, and aren't known to be a real contact's.", "properties": {}}, "notes": ["with one cell, the barrier is that of the arrangement found, and another search could give a different one", "every interface is clean and at 0 K; the search lets the outer 3 to 4 Å of each crystal mix, which for a reactive metal can take up most or all of the contact, as that may be only 11 Å thick", "the search is short and can miss the lowest arrangement, and the barriers have no image lowering or band bending", "the k-mesh is shifted to leave out the zone's centre, so states at a band's very edge aren't sampled; a negative barrier means that the Fermi level lies in the band, and its size is rough", "VASP supplied the band edges' small steps from the k-mesh to the true extrema, and the spin–orbit shift"], "caution": "Some of these results are doubtful; see the notes after them.", "electron_barrier_eV": 0.61, "hole_barrier_eV": 1.61, "hse06_band_gap_eV": 2.22, "interface_energy_J_per_m2": 2.15, "interface_energy_with_no_reservoir_J_per_m2": 2.45, "values_are": "means over the cells", "cells_without_a_result": 0, "barrier_standard_error_eV": 0.71, "barrier_standard_error_is": "from the difference between a cell's two interfaces", "chemical_potentials_against_the_elements_eV": {"Si": -0.36, "C": -0.36, "V": -0.89, "P": -0.89}, "cells": [{"contact_face": "(10-10)", "contact_strains_percent": [-0.5, -2.2], "area_angstrom2": 37.9, "formula": "C36P20Si40V20", "electron_barrier_eV": 0.61, "hole_barrier_eV": 1.61, "interface_energy_J_per_m2": 2.15, "rough_electron_barriers_at_the_semiconductors_upper_and_lower_faces_from_the_field_in_its_middle_eV": [-0.1, 1.32], "k_mesh": [4, 4, 1], "largest_force_eV_per_angstrom": 0.041, "relaxation_settled": true, "thickest_mixed_layer_angstrom": 0.0, "contact_atoms": 40, "contact_atoms_over_3.6_angstrom_from_the_semiconductors": 30, "structure_from_the_learned_potential": {"lattice_angstrom": [[6.157, 0.0, 0.0], [0.0, 6.157, 0.0], [-1.538, 3.069, 35.846]], "species": ["V", "V", "V", "V", "P", "P", "P", "P", "V", "V", "V", "V", "Si", "Si", "Si", "Si", "C", "C", "C", "C", "Si", "Si", "Si", "Si", "C", "C", "C", "C", "Si", "Si", "Si", "Si", "C", "C", "C", "C", "Si", "Si", "Si", "Si", "C", "C", "C", "C", "Si", "Si", "Si", "Si", "C", "C", "C", "C", "Si", "Si", "Si", "Si", "C", "C", "C", "C", "Si", "Si", "Si", "Si", "C", "C", "C", "C", "Si", "Si", "Si", "Si", "C", "C", "C", "C", "Si", "Si", "Si", "Si", "C", "C", "C", "C", "Si", "Si", "Si", "Si", "P", "P", "P", "P", "V", "V", "V", "V", "P", "P", "P", "P", "V", "V", "V", "V", "P", "P", "P", "P", "V", "V", "V", "V", "P", "P", "P", "P"], "cartesian_positions_angstrom": [[6.154, 3.082, -15.059], [3.082, 0.003, -15.059], [6.154, 0.003, -15.059], [3.082, 3.082, -15.059], [1.54, 1.543, -14.086], [1.54, 4.622, -14.086], [4.619, 6.16, -13.192], [4.621, 3.081, -13.192], [3.1, 1.543, -12.411], [6.139, 1.54, -12.412], [3.1, 4.619, -12.411], [6.139, 4.622, -12.412], [1.54, 1.544, -10.394], [1.54, 4.622, -10.394], [4.62, 1.544, -10.346], [4.62, 4.622, -10.346], [1.538, 6.162, -9.266], [1.538, 3.083, -9.266], [4.617, 3.083, -9.245], [4.617, 6.162, -9.245], [0.006, 3.083, -8.176], [3.071, 3.083, -8.177], [0.006, 0.004, -8.176], [3.071, 0.004, -8.176], [3.075, 4.622, -7.079], [3.075, 1.543, -7.08], [0.002, 4.621, -7.079], [0.002, 1.543, -7.08], [4.617, 4.62, -5.995], [4.617, 1.541, -5.995], [1.539, 1.541, -5.991], [1.538, 4.62, -5.99], [1.539, 0.002, -4.895], [1.539, 3.08, -4.895], [4.618, 0.002, -4.898], [4.618, 3.08, -4.898], [3.079, 3.079, -3.81], [3.079, 0.0, -3.81], [6.157, 3.079, -3.81], [6.157, 0.0, -3.81], [3.079, 4.618, -2.721], [3.079, 1.539, -2.721], [6.157, 4.618, -2.721], [6.157, 1.539, -2.721], [4.618, 1.539, -1.633], [4.618, 4.618, -1.633], [1.539, 1.539, -1.633], [1.539, 4.618, -1.633], [4.618, 3.079, -0.544], [4.618, 0.0, -0.544], [1.539, 3.079, -0.544], [1.539, 0.0, -0.544], [0.0, 0.0, 0.544], [0.0, 3.079, 0.544], [3.079, 0.0, 0.544], [3.079, 3.079, 0.544], [0.0, 1.539, 1.633], [0.0, 4.618, 1.633], [3.079, 1.539, 1.633], [3.079, 4.618, 1.633], [1.539, 4.618, 2.721], [1.539, 1.539, 2.721], [4.618, 4.618, 2.721], [4.618, 1.539, 2.721], [1.539, 0.0, 3.81], [1.539, 3.079, 3.81], [4.618, 0.0, 3.81], [4.618, 3.079, 3.81], [3.079, 3.074, 4.892], [3.079, 0.0, 4.892], [6.157, 3.069, 4.895], [6.157, 0.004, 4.895], [6.158, 4.615, 5.979], [3.079, 4.615, 5.988], [3.08, 1.536, 5.994], [6.158, 1.537, 6.012], [1.53, 4.612, 7.058], [4.629, 4.613, 7.058], [4.603, 1.533, 7.091], [1.557, 1.533, 7.091], [4.614, -0.006, 8.176], [1.546, -0.007, 8.176], [4.614, 3.073, 8.174], [1.545, 3.073, 8.174], [3.081, 5.784, 9.215], [3.08, 3.438, 9.214], [6.159, -0.003, 9.222], [6.159, 3.07, 9.222], [6.156, 4.612, 10.771], [6.155, 1.534, 10.776], [3.08, 0.025, 11.454], [3.079, 3.047, 11.455], [1.568, 4.613, 12.604], [4.591, 4.614, 12.605], [1.557, 1.534, 12.609], [4.602, 1.536, 12.612], [0.002, 6.15, 13.459], [0.002, 3.079, 13.46], [3.079, 1.534, 14.377], [3.079, 4.613, 14.377], [1.534, 3.074, 15.28], [1.534, 6.152, 15.28], [4.624, 3.074, 15.279], [4.624, 6.152, 15.279], [6.158, 1.535, 16.228], [6.158, 4.613, 16.229], [3.08, 3.074, 17.107], [3.079, 6.152, 17.107], [1.541, 4.613, 18.046], [1.54, 1.534, 18.046], [4.619, 4.613, 18.047], [4.619, 1.534, 18.046], [6.159, 3.073, 18.986], [6.159, 6.152, 18.986], [3.08, 4.611, 19.874], [3.08, 1.533, 19.873]]}, "structure_relaxed_in_r2scan": {"lattice_angstrom": [[6.157, 0.0, 0.0], [0.0, 6.157, 0.0], [-1.539, 3.074, 35.947]], "species": ["V", "V", "V", "V", "P", "P", "P", "P", "V", "V", "V", "V", "Si", "Si", "Si", "Si", "C", "C", "C", "C", "Si", "Si", "Si", "Si", "C", "C", "C", "C", "Si", "Si", "Si", "Si", "C", "C", "C", "C", "Si", "Si", "Si", "Si", "C", "C", "C", "C", "Si", "Si", "Si", "Si", "C", "C", "C", "C", "Si", "Si", "Si", "Si", "C", "C", "C", "C", "Si", "Si", "Si", "Si", "C", "C", "C", "C", "Si", "Si", "Si", "Si", "C", "C", "C", "C", "Si", "Si", "Si", "Si", "C", "C", "C", "C", "Si", "Si", "Si", "Si", "P", "P", "P", "P", "V", "V", "V", "V", "P", "P", "P", "P", "V", "V", "V", "V", "P", "P", "P", "P", "V", "V", "V", "V", "P", "P", "P", "P"], "cartesian_positions_angstrom": [[6.158, 3.08, -15.144], [3.078, 0.001, -15.145], [6.158, 0.001, -15.144], [3.078, 3.08, -15.144], [1.54, 1.54, -14.151], [1.54, 4.619, -14.15], [4.614, 6.159, -13.32], [4.622, 3.079, -13.32], [3.104, 1.547, -12.448], [6.133, 1.534, -12.448], [3.105, 4.612, -12.447], [6.132, 4.625, -12.447], [1.54, 1.54, -10.397], [1.54, 4.618, -10.396], [4.618, 1.54, -10.342], [4.618, 4.618, -10.341], [1.54, 6.158, -9.27], [1.539, 3.079, -9.27], [4.618, 3.079, -9.249], [4.618, 6.158, -9.249], [0.008, 3.079, -8.174], [3.07, 3.079, -8.174], [0.008, 0.0, -8.174], [3.07, 0.0, -8.174], [3.077, 4.618, -7.076], [3.077, 1.54, -7.077], [0.002, 4.618, -7.076], [0.002, 1.54, -7.077], [4.618, 4.618, -5.993], [4.618, 1.539, -5.993], [1.54, 1.539, -5.99], [1.54, 4.618, -5.99], [1.539, 0.0, -4.894], [1.539, 3.078, -4.894], [4.618, 0.0, -4.896], [4.618, 3.078, -4.896], [3.079, 3.079, -3.81], [3.079, 0.0, -3.81], [6.157, 3.079, -3.81], [6.157, 0.0, -3.81], [3.079, 4.618, -2.721], [3.079, 1.539, -2.721], [6.157, 4.618, -2.721], [6.157, 1.539, -2.721], [4.618, 1.539, -1.633], [4.618, 4.618, -1.633], [1.539, 1.539, -1.633], [1.539, 4.618, -1.633], [4.618, 3.079, -0.544], [4.618, 0.0, -0.544], [1.539, 3.079, -0.544], [1.539, 0.0, -0.544], [0.0, 0.0, 0.544], [0.0, 3.079, 0.544], [3.079, 0.0, 0.544], [3.079, 3.079, 0.544], [0.0, 1.539, 1.633], [0.0, 4.618, 1.633], [3.079, 1.539, 1.633], [3.079, 4.618, 1.633], [1.539, 4.618, 2.721], [1.539, 1.539, 2.721], [4.618, 4.618, 2.721], [4.618, 1.539, 2.721], [1.539, 0.0, 3.81], [1.539, 3.079, 3.81], [4.618, 0.0, 3.81], [4.618, 3.079, 3.81], [3.079, 3.077, 4.898], [3.079, 0.001, 4.898], [6.157, 3.071, 4.895], [6.157, 0.008, 4.895], [6.157, 4.618, 5.975], [3.079, 4.618, 5.999], [3.079, 1.539, 5.999], [6.157, 1.539, 6.007], [1.524, 4.617, 7.067], [4.633, 4.617, 7.067], [4.606, 1.539, 7.096], [1.551, 1.539, 7.096], [4.62, 0.002, 8.178], [1.537, 0.002, 8.178], [4.62, 3.076, 8.178], [1.537, 3.076, 8.178], [3.079, 5.794, 9.218], [3.079, 3.44, 9.218], [6.157, -0.0, 9.237], [6.157, 3.077, 9.237], [6.157, 4.617, 10.76], [6.157, 1.538, 10.758], [3.079, 0.005, 11.47], [3.079, 3.07, 11.469], [1.57, 4.616, 12.589], [4.588, 4.616, 12.589], [1.567, 1.538, 12.583], [4.591, 1.538, 12.583], [0.0, 6.154, 13.465], [0.0, 3.078, 13.465], [3.079, 1.537, 14.389], [3.079, 4.615, 14.388], [1.533, 3.075, 15.28], [1.533, 6.155, 15.28], [4.625, 3.075, 15.28], [4.625, 6.155, 15.28], [6.158, 1.536, 16.247], [6.158, 4.615, 16.246], [3.079, 3.075, 17.111], [3.079, 6.154, 17.111], [1.542, 4.614, 18.054], [1.542, 1.536, 18.055], [4.616, 4.615, 18.054], [4.616, 1.536, 18.055], [6.157, 3.075, 18.992], [6.158, 6.154, 18.992], [3.079, 4.614, 19.879], [3.079, 1.536, 19.879]]}}], "notes_on_the_results": {"notes": ["at electron barriers under 0.02 eV the Fermi level is inside r²SCAN's own conduction band, whose electrons may hold the barrier up", "the search could add or remove atoms at the chemical potentials given, as if from a reservoir, and the interface energy includes what that gained; had the two crystals been their only source, with pure elements left over, the same cells would give 2.45 J/m², or less if those elements reacted in turn"]}, "run_times": ["structure search with the learned potential PET-MAD (116 atoms): 438 s on 16 vCPUs (AMD EPYC).", "r²SCAN relaxation in our DFT code (116 atoms): 50 s on 16 vCPUs (AMD EPYC).", "r²SCAN single point in our DFT code (116 atoms): 224 s on 16 vCPUs (AMD EPYC)."]}